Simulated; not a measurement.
{"formula": "Sr3Ni4Sb4", "space_group": "I-43m", "property": "Bader charges", "method": {"name": "r²SCAN, with Bader's analysis of the density", "program": "our DFT code", "known_error": "In our tests on over 100 crystals, our DFT code's and VASP's mean charges of an element differed by 0.01 e in the median, and by about 0.3 e at most, in perchlorates, where our DFT code's match a calculation with all the electrons."}, "notes": ["A Bader charge is not an oxidation state: in a salt it's usually smaller, and in an alloy it also counts how the atoms share the space.", "Our own script averages the atoms' charges, and gives any maximum of the density on a bond between two like atoms of a non-metal or metalloid to those atoms.", "Electrons between the atoms, as in an electride, count as an atom's unless the density has a maximum there.", "The values leave out spin–orbit coupling."], "structure": {"cell": {"a": 7.934}, "sites": [["Sr", "6b", 0, 0.5, 0.5], ["Ni", "8c", 0.13, 0.13, 0.13], ["Sb", "8c", 0.3134, 0.3134, 0.3134]], "relaxed_in": "r²SCAN", "starting_structure": "a calculated one from the Alexandria database"}, "values": {"mean_charges_e": {"Sr": 1.35, "Ni": -0.24, "Sb": -0.77}, "mean_basin_volumes_Å3": {"Sr": 19.7, "Ni": 15.5, "Sb": 32.2}}, "ground_state": {"method": "r²SCAN", "program": "our DFT code", "energy_above_hull_meV_per_atom": 98, "magnetic_order": "none"}, "run_times": {"this_property": ["Our DFT code, r²SCAN single point with Bader charges (11 atoms, 7×7×7 k-mesh): 49 s on 4 vCPUs (Intel Xeon)."]}}